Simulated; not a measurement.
{"property": "adsorption energy", "adsorbate": "NO", "adsorbate_name": "nitric oxide", "adsorbate_formula": "NO", "surface": "bare TiN(111), ending in Ti", "series": ["Adsorption of light diatomic gases on bare TiN(111), ending in Ti, changing the molecule", "Adsorption of NO on TiN(111), changing how the surface is ended"], "definition": "The energy of the slab with one adsorbate, less those of the relaxed clean slab and the free adsorbate, so that a negative one means binding. It has no zero-point, thermal or spin–orbit term.", "method": "Plane-wave PAW DFT, with a dipole correction and Gaussian smearing of 0.2 eV, extrapolated to none. r²SCAN+rVV10 relaxed the slabs at a cutoff of 570 eV with a shifted 2×2 mesh, and their energies are single points with a shifted 3×3 mesh. rev-vdW-DF2, vdW-DF2 and RPBE each relaxed the lowest structure and its references again, with no search of its own (so a looser form may be lower in it) and with the slab scaled to its own lattice, at 510 eV (570 for vdW-DF2). The free adsorbate is in a box, at Γ with 0.01 eV of smearing. The DFT code's cutoffs are the middle of a smooth edge, and its single points have its search for lower electronic states. Its runs with the adsorbate are spin-polarised, with a free moment.", "slab": "The slab was cut from the bulk crystal, with 7 atomic layers, of which 4 are Ti. The lowest 3 are held at the bulk's places. A held layer of O covers its back. Its cell has 48 Ti, 36 N and 12 O, and one adsorbate on one side, which is 1.08 per nm².", "search": "The learned potential PET-MAD with D3 and another learned potential proposed poses from 208 starts and 24 further moves. DFT took a few steps in 8 trials, and went on to relax 2. The search was for the whole molecule, and didn't look for its reactions, whose products may lie much lower. Starts were put in contact, so a barrier may lie between the gas and a structure here.", "known_errors": "Against 5 measured energies of small molecules on RuO₂, IrO₂ and TiN, r²SCAN+rVV10 failed our check. It missed them by 0.47 eV on average (41% of their mean), mostly binding too strongly. The other methods' errors in the energies were 31% in rev-vdW-DF2, 17% in vdW-DF2 and 36% in RPBE. Against the RPA on its own structures, on Cu, Ru, Mo and TiN, r²SCAN+rVV10 bound molecules more strongly by 0.42 eV on average (44%, in 38 cases), and atoms and radicals by 0.45 eV (12%, in 17). rev-vdW-DF2 did so by 21% and 13%. In 70 random cases, two searches that were at least as thorough as this one differed by over 0.05 eV in five (by up to 1.2 eV, or about 50%), and in a sixth only one of them found a minimum with the molecule whole. So a lower structure is missed in a few per cent or more. In 25 cases, 1.3 to 2 times the area moved the energy by 0.02 eV on average (1%), and 0.19 at most. On ten metallic faces two more held layers moved CO's and O's energies by 0.06 eV on average (2%), and by 0.13 at most.", "notes": ["This slab's lowest state is magnetic in r²SCAN+rVV10, and more weakly so in RPBE, which wasn't checked against a measurement.", "That magnetism lowers the clean slab by 0.7 eV in r²SCAN+rVV10, which is probably much exaggerated."], "doubts": ["Some of these results are doubtful; see the notes after them."], "adsorption_energy_eV": {"r²SCAN+rVV10": -5.47, "rev-vdW-DF2": -5.45, "vdW-DF2": -5.07, "RPBE": -4.49}, "agreement": "The 4 functionals agree on the sign. They span 0.98 eV, or 18% of r²SCAN+rVV10's value.", "log10_of_the_desorption_rate_per_s": {"about": "Only an estimate, which takes the binding energy for the barrier. Its prefactor of 1e15 per second is assumed, and could be off by two or three powers of ten. Each 0.1 eV of error in the energy is about another, and r²SCAN+rVV10 mostly binds too strongly, so the true rate is probably higher, and may lie outside the range. A reaction may come first.", "150 °C": {"r²SCAN+rVV10": -50, "range_over_the_functionals": [-50, -38]}, "300 °C": {"r²SCAN+rVV10": -33, "range_over_the_functionals": [-33, -24]}}, "in_r²SCAN+rVV10": {"geometry": {"about": "A bond here is a distance within 0.4 Å of the sum of two covalent radii, or 0.3 Å with H.", "binding": "Its N is bonded to 3 Ti of the surface; its O is bonded to 3 Ti of the surface.", "bonds_to_the_surface": {"adsorbate N to surface Ti (which had 3 N among its neighbours)": {"ang": [1.92, 2.09, 2.09], "bond_index_ICOBI": [0.84, 0.45, 0.44]}, "adsorbate O to surface Ti (which had 3 N among its neighbours)": {"ang": [2.1, 2.11, 2.52], "bond_index_ICOBI": [0.37, 0.37, 0.14]}}, "height_of_its_lowest_N_over_the_outermost_Ti_ang": 1.21, "its_most_changed_bonds_free_and_adsorbed_ang": {"N–O": [[1.146, 1.402]]}, "largest_move_in_the_slab_but_for_H_ang": {"Ti": 0.15}, "shortest_distance_to_its_periodic_images_ang": 8.98}, "parts_of_the_energy_eV": {"straining_the_slab": 0.21, "straining_the_adsorbate": 1.94, "joining_the_two_in_those_shapes": -7.62}, "rVV10's_term_within_the_whole_eV": -0.17, "bader_charges_e": {"net_on_the_adsorbate's_atoms": -1.65, "at_its_closest_bonds_before_and_after": {"adsorbate N": [0.45, -0.86], "adsorbate O": [-0.45, -0.79], "surface Ti (which had 3 N among its neighbours)": [1.04, 1.32]}}, "dipole_of_the_free_adsorbate_debye": 0.18, "work_function_clean_and_covered_eV": [4.57, 4.58], "d_band_centre_of_the_clean_site_from_the_fermi_level_eV": {"Ti": 1.07}, "moments_muB": {"free_adsorbate": 1.0, "clean_slab": 9.29, "slab_with_the_adsorbate": 5.95, "of_which_on_the_adsorbate_by_hirshfeld": 0.02, "sum_of_the_slab's_atoms'_sizes_clean_and_covered": [11.3, 7.5]}, "vibrations": {"about": "Harmonic and unscaled. The slab is fixed but for atoms bonded to the adsorbate (unless 6.5 or more times as heavy as their partner), so some modes are partly the slab's. The zero-point change is with all of it fixed. The adsorbed list has only modes with over 12% of their kinetic energy on the adsorbate. Modes against the surface are rough, and those under 100 cm⁻¹ aren't listed.", "free_per_cm": [1957], "adsorbed_per_cm": [993, 533, 439, 426, 329, 310, 307, 232, 186, 156], "change_of_zero_point_energy_on_adsorption_eV": 0.05}, "other_relaxed_structures": [{"binding": "Its N is bonded to 3 Ti of the surface; its O is bonded to 3 Ti of the surface.", "closest_bonds": ["adsorbate N to surface Ti (which had 3 N among its neighbours), 2.05 Å", "adsorbate N to surface Ti (which had 3 N among its neighbours), 2.10 Å"], "energy_from_the_same_zero_eV": -5.12}], "structure": {"about": "In Å, from the slab's nearest atom, with z along the outward normal.", "cell_ang": [[10.347, 0.0, 0.0], [-5.174, 8.961, 0.0], [0.0, 0.0, 25.0]], "adsorbate": ["N 1.55 0.00 1.14", "O 2.93 0.00 1.41"], "nearest_atoms_of_the_slab": ["Ti 0.00 0.00 0.00", "Ti 2.47 -1.46 -0.04", "Ti 2.47 1.47 -0.03", "Ti 4.98 0.00 -0.05", "N 3.31 0.00 -1.26", "N 0.74 -1.50 -1.22", "N 0.74 1.49 -1.22", "Ti 1.58 -0.01 -2.46", "Ti -0.12 -2.99 -0.11", "Ti -0.12 3.00 -0.12"]}}, "as_the_other_functionals_relaxed_it": {"rev-vdW-DF2": {"lattice_longer_by_percent": 0.1, "bond_from_its_N_to_Ti_ang": 1.93}, "vdW-DF2": {"lattice_longer_by_percent": 2.5, "bond_from_its_N_to_Ti_ang": 1.95}, "RPBE": {"lattice_longer_by_percent": 1.2, "binding": "Its N is bonded to 3 Ti of the surface; its O is bonded to 2 Ti of the surface.", "bond_from_its_N_to_Ti_ang": 1.93}}, "orbital_levels_from_the_vacuum_eV": {"about": "An empty level within 1.2 eV of the vacuum is left out.", "r²SCAN+rVV10": {"free_adsorbate": {"highest_filled": -4.91, "lowest_empty": -3.91}}}, "notes_on_the_results": {"doubts": ["In vdW-DF2, the DFT code gave the warning unconfirmed_state for the slab with the adsorbate."]}, "runs_below": "They are those on the slab with its adsorbate, and any that ran out of memory. The references' had like inputs, and are left out with their warnings. The first steps were stopped after six on purpose, which the DFT code can call a failure.", "run_times": ["relaxations with a learned potential, and not DFT (98 atoms): 17 s on one shared H100.", "search for poses with the learned potential PET-MAD-S 1.6.0 and D3 (98 atoms): 371 s on 16 vCPUs (Intel Xeon).", "r²SCAN+rVV10 first steps from several poses in the DFT code, 2 runs (98 atoms): 1,607 to 1,796 s each on 8 vCPUs (AMD EPYC, Intel Xeon).", "r²SCAN+rVV10 relaxation (98 atoms): 997 s on 8 vCPUs (Intel Xeon).", "r²SCAN+rVV10 forces at displaced structures, for vibrations, in the DFT code (98 atoms): 8,578 s on 8 vCPUs (Intel Xeon).", "r²SCAN+rVV10 single point, 2 runs (98 atoms): 1,324 to 3,450 s each on 16 vCPUs (AMD EPYC, Intel Xeon).", "rev-vdW-DF2 relaxation (98 atoms): 256 s on 8 vCPUs (AMD EPYC).", "rev-vdW-DF2 single point (98 atoms): 1,149 s on 16 vCPUs (Intel Xeon).", "vdW-DF2 relaxation (98 atoms): 567 s on 8 vCPUs (Intel Xeon).", "vdW-DF2 single point (98 atoms): 2,919 s on 16 vCPUs (Intel Xeon).", "RPBE relaxation (98 atoms): 1,469 s on 8 vCPUs (Intel Xeon).", "RPBE single point (98 atoms): 433 s on 16 vCPUs (Intel Xeon)."]}